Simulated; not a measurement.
{"material": "amorphous GeO₂", "defect": "C in place of Ge", "method": "These results are calculated by density functional theory, in the hybrid HSE06 unless a key names another functional. The film is modelled by 6 periodic cells, with no surface, which were chosen from 11 for a low energy and a wide gap. First the learned potential PET-MAD-S 1.6 quenched them from the melt at about 60 K/ps, with springs to keep hot anions from pairing. r²SCAN then aged each by keeping whichever of over 100 local disturbances lowered it, and r²SCAN+rVV10 relaxed it to zero stress. Plain r²SCAN then relaxed its atoms once more. Each site is a random Ge atom of a cell. The film only relaxes about the defect, and isn't melted or annealed with it, so an impurity that was there during growth may be bonded otherwise. Our plane-wave PAW DFT code relaxed each charge at fixed volume and spin, first in r²SCAN (500 eV) from distorted starts and from the neighbouring charges' structures, and then in HSE06 (450 eV) from the best of those, at the k-point (¼, ¼, ¼), with Γ too for the band edges. Spin–orbit coupling and zero-point motion are left out. Charged cells have Kumagai and Oba's correction, and vertical levels that of Gake et al., both in our own code, with the film's dielectric constants from perturbation theory in r²SCAN, at Γ in one to three of its cells.", "known_error": "In our tests, mostly on vacancies, H and main-group guests in oxides and nitrides, a site's thermodynamic level in HSE06 moved by 0.05 eV in VASP at the same structures (root mean square), by 0.2 in a cell four times as large, and by 0.2 with 60% more starts, which moved a mean of six sites by 0.1. Most hardly moved, and a few by 1 eV or more. Those starts moved HSE06's vertical levels by 0.4 eV, and formation energies in both HSE06 and r²SCAN by 0.2, apart from two sites in Si₃N₄. Where we compared them, HSE06's gaps of such cells lay from about 1.5 eV under measured ones (SiO₂ and AlN) to about 1 over (Nb₂O₅), so whether a level near an edge is in a real film's gap isn't settled.", "check_against_measurements": "In HSE06, eleven vertical levels in amorphous oxides were 0.9 eV from measured absorption, photoemission and detrapping energies (root mean square), which misses our bar of 0.6, though an absorption also has the attraction that these leave out. The error in a change was 1.2 eV, against 2.1 for predicting none. HSE06's thermodynamic levels in two silicate glasses failed against redox potentials in melts: under 80% of pairs were in order, and changes were worse than predicting none. A melt compensates each charge and these cells don't, and the errors follow the defect's charge, by about 1 eV for each unit.", "definitions": "A level is the Fermi level at which two relaxed charges are equal in energy, whatever barrier lies between them. A vertical level keeps the atoms of its first charge, and has no attraction between electron and hole. Each method's edges are its own highest filled and lowest empty levels of the same cell with nothing added. They can be tail states, and they and the film's own traps can lie on the miscoordinated atoms that a fast quench leaves. U is the level at which a charge gains an electron less that at which it loses one. It is given only at sites where every carrier is on or beside the defect, and the spin on the C changes in both steps with no bond between anions made or broken, so its mean needn't be the difference of the mean levels. A carrier counts as spread if under about half of it lies in a sphere of 15 atoms' volume. So small a cell can't hold a shallow, hydrogen-like state. A state with no unpaired electron is spin-restricted. Each method has its own state of each charge, which is the lowest that it found, except that one with a spread carrier has to be 0.7 eV lower to count, and one with a carrier trapped elsewhere 0.5 eV. Charges that weren't tried can be lower, as the film itself can trap further carriers. A bond is any contact within 0.45 Å of the covalent radii's sum that no third atom bridges at over 80°. Formation energies have the Fermi level at the method's own valence edge, and exchange atoms with graphite and Ge. They leave out what the glass itself gained, where undoing the defect shows a gain. If the C held all the change, its formal valence would be the charge plus 4. An atom's spin or share is that in its Voronoi cell.", "charges_tried": ["+1", "0", "−1", "−2"], "site": "3 of 6", "place_angstrom": [3.2, 8.12, 0.17], "bonds_of_the_Ge_that_was_there_in_r2scan": "O at 1.73, O at 1.74, O at 1.74, O at 1.75 Å", "the_host_cells_atoms_by_number_of_bonds_in_r2scan": {"Ge": {"4": 36}, "O": {"2": 72}}, "structure_before_relaxing_made_from_the_r2scan_host": {"lattice_angstrom": [[11.871, 0.337, -0.143], [0.337, 11.503, -0.163], [-0.143, -0.163, 11.832]], "positions_angstrom": {"Ge1": [6.49, 5.72, 2.57], "Ge2": [10.63, 5.95, 10.09], "Ge3": [8.64, 4.11, 6.23], "Ge4": [8.66, 0.97, 2.35], "Ge5": [1.53, 6.76, 9.7], "Ge6": [4.38, 7.47, 6.93], "Ge7": [0.75, 2.35, 8.6], "Ge8": [7.07, 1.89, 9.2], "Ge9": [2.0, 2.02, 1.75], "Ge10": [11.28, 3.76, 1.53], "Ge11": [10.43, 9.79, 6.23], "Ge12": [10.94, 9.11, 3.03], "Ge13": [4.74, 0.14, 9.96], "Ge14": [5.95, 2.52, 6.36], "Ge15": [2.96, 2.74, 10.77], "Ge16": [10.2, 1.43, 7.1], "Ge17": [7.87, 9.61, 2.32], "Ge18": [10.35, 2.69, 4.35], "Ge19": [2.46, -0.08, 8.07], "Ge20": [8.98, 5.79, 0.71], "Ge21": [9.36, 3.16, 10.89], "Ge22": [9.09, 7.11, 7.65], "Ge23": [11.99, 11.28, 1.02], "Ge24": [6.32, 7.17, 9.45], "Ge25": [1.17, 9.81, 10.39], "Ge26": [5.7, 9.36, 11.66], "Ge27": [5.48, 4.32, 10.56], "Ge28": [6.53, 2.87, 1.51], "Ge29": [1.08, 4.96, 7.02], "Ge30": [4.41, 2.28, 3.77], "Ge31": [5.75, 7.99, 4.33], "Ge32": [1.73, 9.08, 6.42], "Ge33": [0.99, 6.77, 4.46], "Ge34": [3.48, 6.62, 2.73], "Ge35": [3.84, 4.47, 5.81], "O36": [11.49, 7.48, 3.33], "O37": [11.06, 1.67, 5.58], "O38": [2.1, 1.61, 7.77], "O39": [6.76, 9.13, 3.55], "O40": [5.52, 8.43, 6.01], "O41": [2.46, 7.19, 1.43], "O42": [9.08, 2.77, 7.31], "O43": [4.82, 8.44, 0.72], "O44": [2.28, 10.72, 6.39], "O45": [10.09, 0.27, 1.73], "O46": [4.38, 3.99, 4.21], "O47": [9.88, 4.24, 5.01], "O48": [7.93, 7.46, 8.9], "O49": [0.08, 3.75, 7.76], "O50": [7.67, 6.58, 1.54], "O51": [3.05, 7.05, 10.5], "O52": [8.33, 4.36, -0.11], "O53": [6.54, 6.42, 4.16], "O54": [0.44, 5.8, 10.69], "O55": [4.79, 3.66, 7.03], "O56": [0.74, 8.33, 9.57], "O57": [7.11, 3.57, 5.57], "O58": [8.68, 1.9, 9.9], "O59": [10.59, 2.71, 0.29], "O60": [4.82, 10.84, 11.33], "O61": [4.43, 10.92, 8.32], "O62": [7.86, 1.84, 1.06], "O63": [2.23, 5.81, 3.68], "O64": [4.19, 7.98, 3.56], "O65": [1.06, 0.57, 1.58], "O66": [0.29, 6.03, 5.89], "O67": [5.19, 6.67, 8.23], "O68": [9.32, 8.48, 6.59], "O69": [6.66, 1.46, 7.54], "O70": [6.44, 0.49, 10.02], "O71": [2.78, 1.84, 3.31], "O72": [0.3, 9.51, 2.17], "O73": [10.33, 5.21, 1.71], "O74": [7.35, 9.62, 0.65], "O75": [1.84, 11.0, 9.33], "O76": [2.95, 8.32, 7.47], "O77": [11.46, 2.91, 3.05], "O78": [10.56, 6.72, 8.52], "O79": [6.13, 5.95, 10.69], "O80": [3.72, 4.3, 10.41], "O81": [9.85, 11.31, 6.92], "O82": [3.98, 1.7, 9.82], "O83": [1.92, 5.91, 8.23], "O84": [11.67, 10.81, 11.13], "O85": [1.7, 8.34, 4.85], "O86": [10.59, 10.02, 4.5], "O87": [3.21, 2.17, 0.51], "O88": [3.9, 6.21, 5.83], "O89": [6.46, 3.53, 9.34], "O90": [1.13, 3.53, 1.41], "O91": [9.57, 6.65, 11.31], "O92": [7.99, 11.25, 2.85], "O93": [11.98, 9.39, 6.93], "O94": [5.69, 3.48, 0.15], "O95": [11.3, 1.53, 8.46], "O96": [8.88, 1.99, 3.73], "O97": [5.07, 1.51, 5.2], "O98": [4.82, 5.72, 2.0], "O99": [5.89, 8.75, 10.04], "O100": [9.41, 8.8, 2.23], "O101": [2.19, 4.01, 6.08], "O102": [1.3, 2.78, 10.2], "O103": [5.44, 1.89, 2.43], "O104": [2.25, 9.48, 11.74], "O105": [10.28, 4.25, 9.87], "O106": [7.13, 4.12, 2.59], "O107": [8.41, 5.7, 6.88], "C108": [3.2, 8.12, 0.17]}}, "gap_in_hse06_ev": 5.15, "gap_in_r2scan_ev": 3.84, "levels": [{"charges": "+1/0", "above_valence_edge_in_hse06_ev": 1.05, "below_conduction_edge_in_hse06_ev": 4.1, "above_valence_edge_in_r2scan_ev": 0.31, "notes_on_hse06": ["Here the spin changes on the atoms beside the C, and hardly on the C itself."]}, {"charges": "0/−1", "above_valence_edge_in_hse06_ev": null, "below_conduction_edge_in_hse06_ev": null, "notes_on_hse06": ["Here there is no value, as a carrier is spread over the cell at charge −1."]}, {"charges": "−1/−2", "above_valence_edge_in_hse06_ev": null, "below_conduction_edge_in_hse06_ev": null, "notes_on_hse06": ["Here there is no value, as a carrier is spread over the cell at charge −1."]}, {"charges": "0/−2", "above_valence_edge_in_hse06_ev": 5.78, "below_conduction_edge_in_hse06_ev": -0.63, "above_valence_edge_in_r2scan_ev": 4.64, "notes_on_hse06": ["Here it lies above the conduction edge, so charge −2 is at best metastable."]}], "vertical_levels": [{"from_charge": "+1", "to_charge": "0", "above_valence_edge_in_hse06_ev": 3.78, "below_conduction_edge_in_hse06_ev": 1.37}, {"from_charge": "−2", "to_charge": "−1", "above_valence_edge_in_hse06_ev": 2.14, "below_conduction_edge_in_hse06_ev": 3.01}], "states_in_hse06": [{"charge": "+1", "unpaired_electrons": 1, "carriers": "on or beside the defect", "lowest_of_the_charges_tried_at_fermi_levels": "below 1.05 eV", "formation_energy_in_r2scan_ev": 1.54, "correction_included_in_hse06_ev": 0.18, "bonds_of_the_added_C": "O at 1.26, O at 1.27, O at 1.28 Å", "atoms_with_most_spin": [{"atom": "O51", "spin": 0.9, "from_the_added_atom_angstrom": 2.6, "bonds": "Ge at 1.77 Å"}], "other_minima": [{"uncorrected_energy_over_this_in_hse06_ev": 0.75, "unpaired_electrons": 1}], "unpaired_electrons_tried_in_either_method": [1], "starts": {"HSE06": 3, "r²SCAN": 8}, "largest_force_ev_per_angstrom": 0.028, "relaxed_positions_of_atoms_that_moved_over_0.15_angstrom": {"Ge4": [8.64, 0.92, 2.16], "Ge5": [1.64, 6.52, 9.68], "Ge18": [10.28, 2.43, 4.32], "Ge25": [1.32, 9.61, 10.47], "Ge29": [1.11, 4.87, 6.89], "Ge31": [5.85, 8.13, 4.38], "Ge34": [3.58, 6.95, 2.67], "O39": [7.0, 9.19, 3.66], "O41": [2.66, 7.86, 1.34], "O43": [4.63, 8.6, 0.78], "O44": [2.18, 10.68, 6.56], "O45": [9.99, 0.32, 1.29], "O47": [9.86, 4.02, 4.89], "O48": [7.89, 7.31, 8.95], "O51": [3.2, 6.73, 10.49], "O56": [1.08, 8.18, 9.56], "O59": [10.68, 2.85, 0.16], "O60": [4.97, 10.89, 11.39], "O62": [7.94, 2.09, 1.07], "O63": [2.24, 6.1, 3.38], "O64": [4.3, 8.25, 3.56], "O65": [1.08, 0.56, 1.37], "O66": [0.36, 5.96, 5.75], "O68": [9.22, 8.48, 6.7], "O72": [0.27, 9.81, 2.53], "O73": [10.3, 5.13, 1.85], "O74": [7.22, 9.11, 0.64], "O75": [1.87, 10.93, 9.51], "O77": [11.27, 2.58, 2.92], "O78": [10.55, 6.85, 8.61], "O81": [9.86, 11.27, 7.07], "O83": [1.93, 5.78, 8.14], "O84": [11.89, 10.31, 11.37], "O86": [10.42, 9.98, 4.62], "O90": [1.09, 3.52, 1.63], "O91": [9.73, 6.66, 11.46], "O92": [7.74, 11.26, 2.22], "O96": [8.88, 1.54, 3.77], "O98": [4.84, 5.98, 1.95], "O99": [5.72, 8.67, 9.99], "O100": [9.49, 8.96, 2.15], "O101": [2.23, 3.96, 5.93], "O104": [2.75, 9.24, 11.56], "O105": [10.18, 4.35, 9.77], "O107": [8.61, 5.66, 6.82], "C108": [3.37, 8.61, 0.6]}}, {"charge": "0", "unpaired_electrons": 0, "lowest_of_the_charges_tried_at_fermi_levels": "above 1.05 eV", "formation_energy_in_r2scan_ev": 1.85, "bonds_of_the_added_C": "O at 1.38, O at 1.38, O at 1.38, O at 1.39 Å", "unpaired_electrons_tried_in_either_method": [0], "starts": {"HSE06": 1, "r²SCAN": 8}, "largest_force_ev_per_angstrom": 0.025, "relaxed_positions_of_atoms_that_moved_over_0.15_angstrom": {"Ge4": [8.63, 0.88, 2.19], "Ge17": [7.79, 9.51, 2.22], "Ge18": [10.28, 2.44, 4.28], "Ge25": [1.31, 9.64, 10.43], "Ge26": [5.5, 9.16, 11.57], "Ge33": [1.09, 6.89, 4.39], "Ge34": [3.52, 6.9, 2.4], "O39": [6.95, 9.18, 3.7], "O40": [5.36, 8.53, 5.92], "O41": [2.54, 7.39, 1.01], "O43": [4.49, 8.18, 0.41], "O45": [10.01, 0.29, 1.36], "O47": [9.86, 4.04, 4.82], "O48": [7.91, 7.17, 8.89], "O51": [3.05, 7.09, 10.66], "O53": [6.4, 6.5, 4.15], "O55": [4.88, 3.75, 6.96], "O59": [10.68, 2.82, 0.13], "O62": [7.95, 2.05, 1.1], "O63": [2.27, 6.11, 3.37], "O64": [4.27, 8.22, 3.28], "O66": [0.52, 6.09, 5.85], "O68": [9.21, 8.55, 6.71], "O72": [0.23, 9.65, 2.39], "O74": [7.01, 9.05, 0.74], "O77": [11.26, 2.59, 2.89], "O84": [11.84, 10.53, 11.23], "O86": [10.37, 10.01, 4.54], "O90": [1.11, 3.49, 1.6], "O92": [7.74, 11.22, 2.23], "O96": [8.88, 1.53, 3.79], "O104": [2.51, 9.12, 11.62], "O105": [10.18, 4.35, 9.77], "O107": [8.66, 5.73, 6.65], "C108": [3.19, 8.04, -0.02]}}, {"charge": "−1", "unpaired_electrons": 1, "carriers": "some spread over the cell", "bonds_of_the_added_C": "O at 1.38, O at 1.38, O at 1.38, O at 1.39 Å", "atoms_with_most_spin": [{"atom": "Ge11", "spin": 0.03, "from_the_added_atom_angstrom": 7.3, "bonds": "O at 1.75, O at 1.76, O at 1.76, O at 1.76 Å"}], "unpaired_electrons_tried_in_either_method": [1], "starts": {"HSE06": 2, "r²SCAN": 14}, "largest_force_ev_per_angstrom": 0.015, "relaxed_positions_of_atoms_that_moved_over_0.15_angstrom": {"Ge4": [8.64, 0.88, 2.21], "Ge17": [7.79, 9.5, 2.21], "Ge18": [10.3, 2.46, 4.31], "Ge25": [1.3, 9.63, 10.41], "Ge26": [5.48, 9.17, 11.56], "Ge34": [3.51, 6.88, 2.39], "O39": [6.95, 9.14, 3.69], "O40": [5.36, 8.52, 5.91], "O41": [2.53, 7.38, 1.01], "O43": [4.48, 8.2, 0.42], "O45": [10.01, 0.27, 1.39], "O47": [9.84, 4.06, 4.85], "O48": [7.93, 7.26, 8.9], "O51": [3.06, 7.1, 10.66], "O53": [6.39, 6.47, 4.15], "O59": [10.67, 2.8, 0.16], "O62": [7.94, 2.02, 1.09], "O63": [2.26, 6.09, 3.37], "O64": [4.27, 8.2, 3.28], "O66": [0.5, 6.09, 5.86], "O72": [0.25, 9.62, 2.34], "O74": [7.01, 9.1, 0.71], "O77": [11.3, 2.63, 2.93], "O83": [2.04, 5.83, 8.31], "O84": [11.83, 10.55, 11.19], "O86": [10.4, 10.03, 4.51], "O90": [1.12, 3.49, 1.57], "O92": [7.76, 11.21, 2.3], "O96": [8.89, 1.56, 3.79], "O104": [2.48, 9.12, 11.62], "O107": [8.54, 5.71, 6.7], "C108": [3.18, 8.04, -0.01]}}, {"charge": "−2", "unpaired_electrons": 0, "carriers": "on or beside the defect", "formation_energy_in_r2scan_ev": 11.13, "correction_included_in_hse06_ev": 1.31, "bonds_of_the_added_C": "O at 1.20, O at 1.34, Ge at 2.01 Å", "other_minima": [{"uncorrected_energy_over_this_in_hse06_ev": 0.24, "unpaired_electrons": 0}, {"uncorrected_energy_over_this_in_hse06_ev": 0.75, "unpaired_electrons": 2, "carriers": "some away from the defect"}], "unpaired_electrons_tried_in_either_method": [0, 2], "starts": {"HSE06": 3, "r²SCAN": 19}, "largest_force_ev_per_angstrom": 0.011, "relaxed_positions_of_atoms_that_moved_over_0.15_angstrom": {"Ge2": [10.41, 5.98, 9.98], "Ge4": [8.72, 0.89, 2.13], "Ge5": [1.53, 6.53, 9.97], "Ge12": [10.72, 9.09, 3.13], "Ge13": [4.81, -0.02, 10.09], "Ge17": [7.68, 9.53, 2.13], "Ge19": [2.5, -0.14, 8.23], "Ge22": [8.83, 7.22, 7.67], "Ge24": [6.07, 7.2, 9.52], "Ge25": [1.75, 9.6, 10.64], "Ge26": [4.98, 9.14, 11.89], "Ge29": [1.28, 5.04, 7.06], "Ge33": [1.11, 6.93, 4.34], "Ge34": [3.65, 7.07, 2.18], "O36": [11.37, 7.52, 3.52], "O38": [2.23, 1.56, 7.87], "O41": [1.2, 7.41, 0.76], "O43": [4.9, 8.14, 1.32], "O44": [2.16, 10.74, 6.58], "O45": [10.1, 0.42, 1.22], "O48": [7.64, 7.58, 8.87], "O51": [2.7, 6.4, 11.34], "O54": [0.2, 5.56, 10.54], "O56": [1.21, 8.21, 9.69], "O59": [10.71, 2.94, 0.08], "O60": [4.91, 10.9, 11.52], "O63": [2.23, 6.22, 3.26], "O64": [4.05, 8.02, 3.66], "O66": [0.64, 6.15, 5.89], "O68": [9.1, 8.61, 6.67], "O70": [6.51, 0.31, 9.95], "O72": [0.1, 9.71, 2.51], "O74": [6.93, 9.47, 0.59], "O75": [1.94, 10.93, 9.51], "O78": [10.33, 6.91, 8.52], "O80": [3.76, 4.15, 10.3], "O82": [4.09, 1.56, 9.89], "O83": [2.03, 5.82, 8.44], "O84": [12.17, 10.41, 11.37], "O85": [1.57, 8.56, 4.83], "O86": [10.31, 10.02, 4.57], "O89": [6.5, 3.39, 9.4], "O92": [8.02, 11.19, 2.56], "O96": [8.93, 1.82, 3.6], "O99": [5.39, 8.59, 10.23], "O101": [2.32, 3.96, 6.18], "O104": [3.06, 9.19, 11.65], "O105": [9.9, 4.35, 9.64], "C108": [2.33, 7.03, 0.65]}}]}